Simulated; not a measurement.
{"formula": "InBF4", "space_group": "Pnma", "property": "Raman spectrum", "method": {"name": "harmonic modes at Γ, from force constants, Born charges and Raman tensors by perturbation theory in r²SCAN, with Placzek's formula for a powder's areas at 532 nm and 300 K, off resonance", "program": "The DFT code, with our own scripts for the modes, their symmetries and their areas", "known_error": "In our tests on 40 insulators, half of 110 measured Raman lines were met within 1.4%, and nine in ten within 7%; the line of largest area was the one that is measured strongest in 8 of 10 crystals (whose spectra we took from memory), and no efficiency was set against a measured one."}, "notes": ["Strongest means of largest area. Widths aren't calculated, and a narrow line may stand taller.", "Only a few kinds of bond are examined in naming a mode's motion, so it may also stretch others.", "The remaining notes are on the crystal's structure and ground state.", "The gap of a halide in r²SCAN is typically 25 to 35% too narrow, by our tests."], "caution": "Some of these results are doubtful; see the notes after them.", "values": {"lines_allowed_by_symmetry": 36, "strongest_line_cm-1": 762, "strongest_line_percent_of_area": 64, "strongest_line_efficiency_1e-9_per_cm_per_sr": 21, "total_efficiency_1e-9_per_cm_per_sr": 33, "lines": [{"frequency_cm-1": 26, "symmetry": "Ag", "area_percent_of_strongest": null, "kinetic_energy_and_motion": "In 89%"}, {"frequency_cm-1": 31, "symmetry": "B3g", "area_percent_of_strongest": null, "kinetic_energy_and_motion": "In 87%"}, {"frequency_cm-1": 33, "symmetry": "Ag", "area_percent_of_strongest": null, "kinetic_energy_and_motion": "In 57%, F 38%"}, {"frequency_cm-1": 37, "symmetry": "B2g", "area_percent_of_strongest": null, "kinetic_energy_and_motion": "F 71%, In 18%; shifts BF₄ groups"}, {"frequency_cm-1": 39, "symmetry": "B1g", "area_percent_of_strongest": null, "kinetic_energy_and_motion": "In 80%, F 18%"}, {"frequency_cm-1": 47, "symmetry": "Ag", "area_percent_of_strongest": null, "kinetic_energy_and_motion": "F 62%, In 33%"}, {"frequency_cm-1": 56, "symmetry": "Ag", "area_percent_of_strongest": 7, "kinetic_energy_and_motion": "F 82%, In 17%; turns BF₄ groups"}, {"frequency_cm-1": 59, "symmetry": "B2g", "area_percent_of_strongest": 2, "kinetic_energy_and_motion": "In 59%, F 39%"}, {"frequency_cm-1": 61, "symmetry": "B3g", "area_percent_of_strongest": "<1", "kinetic_energy_and_motion": "F 85%; turns BF₄ groups"}, {"frequency_cm-1": 62, "symmetry": "B1g", "area_percent_of_strongest": "<1", "kinetic_energy_and_motion": "F 91%; shifts BF₄ groups"}, {"frequency_cm-1": 68, "symmetry": "B2g", "area_percent_of_strongest": 2, "kinetic_energy_and_motion": "F 72%, In 24%"}, {"frequency_cm-1": 69, "symmetry": "B1g", "area_percent_of_strongest": 1, "kinetic_energy_and_motion": "F 94%; turns BF₄ groups"}, {"frequency_cm-1": 74, "symmetry": "Ag", "area_percent_of_strongest": 3, "kinetic_energy_and_motion": "F 85%; shifts BF₄ groups"}, {"frequency_cm-1": 76, "symmetry": "B3g", "area_percent_of_strongest": "<1", "kinetic_energy_and_motion": "F 97%; turns BF₄ groups"}, {"frequency_cm-1": 78, "symmetry": "B3g", "area_percent_of_strongest": "<1", "kinetic_energy_and_motion": "F 93%; shifts BF₄ groups"}, {"frequency_cm-1": 82, "symmetry": "B2g", "area_percent_of_strongest": "<1", "kinetic_energy_and_motion": "In 59%, F 39%"}, {"frequency_cm-1": 84, "symmetry": "B1g", "area_percent_of_strongest": "<1", "kinetic_energy_and_motion": "F 86%; turns BF₄ groups"}, {"frequency_cm-1": 101, "symmetry": "B2g", "area_percent_of_strongest": "<1", "kinetic_energy_and_motion": "F 55%, In 40%"}, {"frequency_cm-1": 342, "symmetry": "B3g", "area_percent_of_strongest": "<1", "kinetic_energy_and_motion": "F 100%; bends BF₄ groups"}, {"frequency_cm-1": 343, "symmetry": "Ag", "area_percent_of_strongest": 5, "kinetic_energy_and_motion": "F 100%; bends BF₄ groups"}, {"frequency_cm-1": 346, "symmetry": "B2g", "area_percent_of_strongest": "<1", "kinetic_energy_and_motion": "F 100%; bends BF₄ groups"}, {"frequency_cm-1": 347, "symmetry": "B1g", "area_percent_of_strongest": 5, "kinetic_energy_and_motion": "F 100%; bends BF₄ groups"}, {"frequency_cm-1": 510, "symmetry": "B2g", "area_percent_of_strongest": "<1", "kinetic_energy_and_motion": "F 93%; bends BF₄ groups"}, {"frequency_cm-1": 510, "symmetry": "Ag", "area_percent_of_strongest": 4, "kinetic_energy_and_motion": "F 93%; bends BF₄ groups"}, {"frequency_cm-1": 512, "symmetry": "B3g", "area_percent_of_strongest": 3, "kinetic_energy_and_motion": "F 93%; bends BF₄ groups"}, {"frequency_cm-1": 513, "symmetry": "B1g", "area_percent_of_strongest": "<1", "kinetic_energy_and_motion": "F 93%; bends BF₄ groups"}, {"frequency_cm-1": 513, "symmetry": "Ag", "area_percent_of_strongest": 2, "kinetic_energy_and_motion": "F 92%; bends BF₄ groups"}, {"frequency_cm-1": 522, "symmetry": "B2g", "area_percent_of_strongest": 5, "kinetic_energy_and_motion": "F 93%; bends BF₄ groups"}, {"frequency_cm-1": 761, "symmetry": "B2g", "area_percent_of_strongest": "<1", "kinetic_energy_and_motion": "F 100%; stretches B–F symmetrically"}, {"frequency_cm-1": 762, "symmetry": "Ag", "area_percent_of_strongest": 100, "kinetic_energy_and_motion": "F 100%; stretches B–F symmetrically"}, {"frequency_cm-1": 1000, "symmetry": "B1g", "area_percent_of_strongest": "<1", "kinetic_energy_and_motion": "B 82%, F 18%; stretches B–F antisymmetrically"}, {"frequency_cm-1": 1010, "symmetry": "B3g", "area_percent_of_strongest": "<1", "kinetic_energy_and_motion": "B 82%, F 18%; stretches B–F antisymmetrically"}, {"frequency_cm-1": 1019, "symmetry": "Ag", "area_percent_of_strongest": 5, "kinetic_energy_and_motion": "B 81%, F 19%; stretches B–F antisymmetrically"}, {"frequency_cm-1": 1039, "symmetry": "B2g", "area_percent_of_strongest": "<1", "kinetic_energy_and_motion": "B 81%, F 19%; stretches B–F antisymmetrically"}, {"frequency_cm-1": 1075, "symmetry": "Ag", "area_percent_of_strongest": 3, "kinetic_energy_and_motion": "B 80%, F 20%; stretches B–F antisymmetrically"}, {"frequency_cm-1": 1093, "symmetry": "B2g", "area_percent_of_strongest": 8, "kinetic_energy_and_motion": "B 80%, F 19%; stretches B–F antisymmetrically"}], "optical_modes_by_where_symmetry_allows_them": {"Raman": "11Ag + 7B1g + 11B2g + 7B3g", "infrared": "10B1u + 6B2u + 10B3u", "neither Raman nor infrared": "7Au"}, "mean_electronic_permittivity": 2.49}, "structure": {"cell": {"a": 9.054, "b": 5.606, "c": 7.282}, "sites": [["In", "4c", 0.184, 0.25, 0.1697], ["B", "4c", 0.0694, 0.25, 0.6844], ["F", "4c", 0.1858, 0.25, 0.557], ["F", "4c", 0.4333, 0.25, 0.9038], ["F", "8d", 0.0821, 0.0458, 0.7967]], "relaxed_in": "r²SCAN", "starting_structure": "a measured one from the Crystallography Open Database"}, "ground_state": {"method": "r²SCAN", "program": "dft", "energy_above_hull_meV_per_atom": 0, "magnetic_order": "none"}, "notes_on_the_results": {"notes": ["Its lines under 50 cm⁻¹ aren't counted among the strongest, in the shares or in the efficiencies. They lie close to the laser's own line, and their areas go nearly as the inverse square of an unsure frequency. As calculated, and in percent of the strongest line above 50 cm⁻¹, those areas are 8 at 26, under 1 at 31, 15 at 33, 2 at 37, 2 at 39 and 14 at 47 cm⁻¹.", "In the vibration at 762 cm⁻¹, with the largest move of an atom taken as 0.1 Å, the first-order changes of length include +0.09 to +0.10 Å for B–F (1.39 to 1.41 Å long, and changing most at 1.41).", "For the three strongest lines above 50 cm⁻¹, the sites with at least 15% of the kinetic energy are: F3 (50%), F1 (25%) and F2 (25%) in the Ag line at 762 cm⁻¹; B (80%) and F2 (15%) in the B2g line at 1093 cm⁻¹; F1 (35%), F3 (34%) and In (17%) in the Ag line at 56 cm⁻¹. An element's sites are numbered in the structure's order.", "The polar mode at 43 cm⁻¹ is so soft that a small error in the forces would move it far.", "A separate calculation of its harmonic spectrum, by frozen waves, found no imaginary mode at its own wavevectors."]}, "run_times": {"this_property": ["r²SCAN DFPT Γ-point phonons, permittivity and Born charges with their ground state (24 atoms, 24 k-points, further k-points of its own for the field's response): 49 s on 16 vCPUs (AMD EPYC).", "r²SCAN DFPT Raman tensors and χ⁽²⁾ with their ground state (24 atoms, 18 k-points, 36-point k-mesh for the density and further k-points of its own for the field's response): 54 s on 16 vCPUs (AMD EPYC).", "Together these used 27 vCPU-minutes."]}}